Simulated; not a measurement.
{"formula": "MnCoP2", "space_group": "Pmc2_1", "property": "altermagnetism and spin splitting", "method": {"name": "r²SCAN", "program": "dft", "known_error": "Its classing of a given order agreed with a second analysis for all 137 antiferromagnets in our tests, so it is as sure as the calculated order and structure."}, "notes": ["The remaining notes are on the crystal's structure and ground state.", "r²SCAN puts the magnetic metals Cr, Fe and Co too low in energy beside many of their compounds, so one that has been made can seem unstable, most of all where that element is among its competing phases.", "r²SCAN can give a metal moments that are too large, or that the real one lacks, and can choose the wrong order."], "values": {"is_altermagnet": false, "largest_spin_moment_within_a_sphere_μB": 1.79, "best_other_order_less_best_altermagnet_meV_per_magnetic_atom": -114}, "structure": {"cell": {"a": 3.254, "b": 5.669, "c": 5.066}, "sites": [["Mn", "2a", 0, 0.0454, 0], ["Co", "2b", 0.5, 0.4482, 0.0018], ["P", "2a", 0, 0.3335, 0.3098], ["P", "2b", 0.5, 0.1804, 0.6899]], "relaxed_in": "r²SCAN", "starting_structure": "a calculated one from the Materials Project"}, "ground_state": {"method": "r²SCAN", "program": "dft", "energy_above_hull_meV_per_atom": 55, "magnetic_order": "antiferromagnetic"}, "notes_on_the_results": {"notes": ["In the calculated order, spins are parallel out to 5.07 Å, and opposed in all of the Mn–Mn pairs at 5.67 Å and in all at 5.74 Å. The real crystal's pattern can be another.", "It isn't an altermagnet, since a translation takes one spin's atoms to the other's, which makes the two spins' bands the same at every k-point. Of the orders that were searched, the best altermagnet lies 114 meV per Mn higher. That compares the best order of each sort on the structure and k-points of the search's rougher runs, and so leaves out what each gains by relaxing."]}}